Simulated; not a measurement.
{"title": "H₂O breaking the last Si–O back bond of (*O)SiF₃, on amorphous SiO₂ with 4.1 F per nm² (after 1 HF), at site 2", "sort": "cleavage of the last back bond", "process": "chemical etching, by neutral molecules or atoms in a vacuum, with no ions, light or solvent", "equation": "(*O)SiF₃ + H₂O(g) → *OH + SiF₃(OH)(g)", "notation": "A star marks an atom that is bound to the rest of the solid, a dot a dangling bond, and (g) one molecule or atom in the gas.", "surface": "amorphous SiO₂ with 4.1 F per nm². The surface had already been through (*O)₂SiF₂ + HF(g) → (*O)SiF₃ + *OH. Each earlier step gave the lowest such product that a search found, whatever its barrier. The values are those of this slab's site 2 alone, and a glass's other sites can differ widely, even with the same formula.", "molecules": ["H₂O, water"], "series": [{"series": "A molecule breaks one of a surface atom's bonds (the proton's relay: none; the surface: amorphous SiO₂ with 4.1 F per nm²; the site: 2; the bond: to *O (a back bond); the atom's end groups: F₃; the atom's bonds to the solid: 1; the earlier steps: 1 × HF)", "what_changes": "the etchant", "here": "H₂O"}, {"series": "A molecule breaks one of a surface atom's bonds (the etchant: H₂O; the proton's relay: none; the atom's end groups: F₃; the atom's bonds to the solid: 1; the earlier steps: 1 × HF; the kind of bond: one to the solid)", "what_changes": "the surface and its site", "here": "amorphous SiO₂ with 4.1 F per nm²; site 2; (*O)SiF₃; bond to *O (a back bond)"}, {"series": "A molecule breaks one of a surface atom's bonds (the etchant: H₂O; the proton's relay: none; the surface: amorphous SiO₂ with 4.1 F per nm²; the site: 2; the atom's end groups at first: F₂; the kind of bond: one to the solid; the earlier steps' gas: HF)", "what_changes": "the number of earlier steps on that atom", "here": "1, (*O)SiF₃, bond to *O (a back bond)"}], "method": {"slab": "The slab was cut from a glass that the learned potential PET-MAD-S 1.6 quenched from the melt, and that r²SCAN+rVV10 relaxed to zero stress. Its lower part is held, and the cut bonds there are capped with H or OH. That potential chose which silanols to condense, and annealed the top, and r²SCAN+rVV10 then chose among several forms. F took the place of every silanol's OH, and one Si bears two. For this record DFT relaxed all but the 34 held atoms of the slab's 97 (Si₂₉H₇O₅₄F₇), in a periodic cell of 12.05 by 12.04 Å at 91° (1.45 nm²) that is 25 Å high. The cell's sides and the held atoms' places were set beforehand, with our DFT code, another plane-wave PAW code.", "dft": "Plane-wave PAW DFT in VASP 6.6.1, with a cutoff of 500 eV, the Γ point alone, Gaussian smearing of 0.01 eV and a dipole correction. Each gas is one molecule in a box, at the same cutoff. The PAW datasets are VASP's F_GW_new, H_GW, O_GW_new and Si, whose projectors are applied in real space on slabs. Structures were converged on r²SCAN+rVV10's own forces, to 0.03 eV/Å unless a doubt says otherwise, by our optimiser, in which a learned potential only chooses the next point. Each energy is then a single point from a fresh start, with its total moment held at a whole number. Where a closed shell on a slab had orbitals that polarise easily, or a narrow gap, a start with opposed moments was tried too, and a triplet if that won, if the gap was narrow or, in r²SCAN+rVV10, if one atom had filled and empty levels close together. A molecule with a small gap was tried at other total moments. Other methods began from r²SCAN+rVV10's moments, and on a slab kept an open shell's total. The lowest state is given, and that search can miss a lower one. The values in HSE06-D3(BJ), rev-vdW-DF2 and RPBE are such single points on r²SCAN+rVV10's structures, and not those methods' own minima or saddles. RPBE has no dispersion term, so can put a state that dispersion binds, as it does a large adsorbed molecule, far too high. Short launches in RPBE start each run, seed its spins, and print the charges of r²SCAN+rVV10's orbitals, which they then hold still. Their energies and forces, of which VASP can warn, aren't used. HSE06's exact exchange is on VASP's coarser grid (PRECFOCK = Fast), which by an estimate puts about 1% of such cases off by 0.02 to 0.05 eV, or over 10% of a small value.", "search": "Paths were searched with the potential PET-MAD (PET-MAD-S 1.6, learned from r²SCAN without spin), with D3(BJ) added. From 1 choice of reacting atoms it relaxed 133 poses with the bonds half made, tried to climb from 17 of them to saddles, and drove the bonds from 10 other starts, and found 27 paths, repeats included. 7 of the lowest paths were then tried in DFT. The record gives one that runs downhill from the gas if there is one, and otherwise the lowest, preferring those without side reactions. Each saddle has a negative curvature in DFT, and was followed down on both sides. A lower path, or another reaction altogether, may exist. Any barrier between the gas and the path's start wasn't searched for in DFT. Beside those counts, a second search from 38 new starts, with another learned potential, offered DFT two further paths. The path that is given came from it. The lowest product was also sought by a second search, from new starts.", "clusters": "A value “on a cluster” is the slab's in HSE06-D3(BJ), plus the named method's less HSE06-D3(BJ)'s on H5F3O2Si2, which is cut from each structure around the reacting atoms, with H on its 3 cut bonds. A gas is its own cluster. Those runs are PySCF's, all-electron and scalar-relativistic (X2C), with density fitting and no counterpoise correction. The functionals are in x2c-TZVPPall with added diffuse functions, and the VV10 and rVV10 terms are evaluated on densities that were converged without them. CCSD(T) is on restricted Hartree–Fock orbitals in x2c-TZVPPall, with a frozen core, and without the empty natural orbitals that MP2 and HSE06 hardly fill. MP2 adds those orbitals and the step to x2c-QZVPPall with diffuse functions, without extrapolating. Whatever the cluster leaves out, such as most of a molecule's binding by dispersion, stays the hybrid's. As a test of the cut, the change from r²SCAN+rVV10 to HSE06-D3(BJ) in the barrier differs by 0.07 eV between cluster and slab, or 8% of that value. In six steps of deposition, ωB97M-V's values on a cluster lay a mean 0.07 eV (6%) from its values on the whole slab in our DFT code, mostly binding more, and 0.19 eV (25%) for one adsorption.", "zero_point_terms": "They are harmonic, from the vibrations of 9 atoms at and around the reacting bonds, with all the others held. DFT's are from central differences of 0.03 Å, which soften the turning of an X–H, so that a free H₂'s or HF's reads up to about 200i cm⁻¹. "}, "known_errors": ["Where 17 saddles from the same search were set against experiments, mostly for small molecules on silicon and metals, r²SCAN+rVV10's energy from the gas was off by 0.38 eV on average (70% of their mean size), and too low in 16. Against seven measured activation energies of eliminations from silanes, halodisilanes and germanes in the gas, r²SCAN+rVV10 with zero-point terms was off by 0.18 eV on average (8%), and missed our mark on the changes between like reactions (0.28 eV off, or about 100% of their mean size). On those molecules ωB97M-V (7%) and CCSD(T) (5%) met our marks. The highest step of one atom's removal didn't predict the measured activation energies of eight whole etches of Si and SiO₂, and missed our mark. Three of those, all by halogens or their atoms, had a stage for which no path to a stable product was found, and the other five were off by 0.8 eV on average (about 80%). These checks, and any counts of repeated searches, are from calculations in our DFT code, another code. The quickest 26 of 28 steps that were searched afresh in both codes had the same sort of outcome, though in one a search found only a part of the path. Their r²SCAN+rVV10 barriers and other energies differed by a mean 0.018 eV (under 2%), and by at most 0.05 eV but for two reaction energies (0.13 and 0.28 eV), whose searches probably found different products. The other 2 weren't compared.", "In a random 44 steps with a whole barrier, a harder search from another seed moved that by a mean 0.04 eV (3%), and lowered no highest saddle by over 0.05 eV, but in two it found only a barrier 0.3 or 0.5 eV (5 or 48%) higher. Of eight with a partial or stray path, it lowered one by 1.05 eV (75% of those barriers' mean). Of 11 with no barrier, it gave a saddle in one. ", "Energies are electronic ones, extrapolated to no smearing, with no zero-point, thermal or entropy terms and no spin–orbit coupling. They hold for this slab and coverage, and the slab's size wasn't varied for this case.", "A surface that earlier steps prepared may not be in its lowest form. "], "reacting_bonds": {"mechanism_searched": "The reacting Si atom gains OH, and the O atom from which it parts gains H.", "site_and_mechanism": "directly", "bonds_to_form": ["Si72–O98", "O70–H99"], "bonds_to_break": ["O98–H99", "Si72–O70"]}, "outcome": "One saddle was found on the path.", "values": [{"quantity": "barrier", "definition": "The energy of the saddle less that of the path's start.", "eV": {"r²SCAN+rVV10": 0.95, "CCSD(T) on a cluster": 1.11, "HSE06-D3(BJ)": 0.94, "rev-vdW-DF2": 0.86, "RPBE": 1.02, "ωB97M-V on a cluster": 1.01}, "agreement": "The slab's 3 methods with dispersion span 0.09 eV, or 9% of r²SCAN+rVV10's value.", "zero_point_term_to_add_eV": {"r²SCAN+rVV10": -0.08}}, {"quantity": "saddle's energy from the gas", "definition": "The energy of the saddle less that of the reactants apart. It's negative where the saddle lies below the gas's level.", "eV": {"r²SCAN+rVV10": 0.59, "CCSD(T) on a cluster": 0.84, "HSE06-D3(BJ)": 0.67, "rev-vdW-DF2": 0.59, "RPBE": 1.07, "ωB97M-V on a cluster": 0.71}, "agreement": "The slab's 3 methods with dispersion agree on the sign, and span 0.08 eV, or 14% of r²SCAN+rVV10's value. RPBE, without dispersion, has the same sign as r²SCAN+rVV10.", "zero_point_term_to_add_eV": {"r²SCAN+rVV10": 0.01}}, {"quantity": "reverse barrier", "definition": "The energy of the saddle less that of the path's end.", "eV": {"r²SCAN+rVV10": 1.12, "CCSD(T) on a cluster": 1.32, "HSE06-D3(BJ)": 1.21, "rev-vdW-DF2": 1.11, "RPBE": 1.36, "ωB97M-V on a cluster": 1.23}, "agreement": "The slab's 3 methods with dispersion span 0.10 eV, or 9% of r²SCAN+rVV10's value.", "zero_point_term_to_add_eV": {"r²SCAN+rVV10": -0.07}}, {"quantity": "largest rise", "definition": "Each method's own largest rise from one state to a later one, between the reactants and the products, among the states that it calculated. In r²SCAN+rVV10 it's from the path's start to the saddle.", "eV": {"r²SCAN+rVV10": 0.95, "CCSD(T) on a cluster": 1.11, "HSE06-D3(BJ)": 0.94, "rev-vdW-DF2": 0.86, "RPBE": 1.07, "ωB97M-V on a cluster": 1.01}, "agreement": "The slab's 3 methods with dispersion span 0.09 eV, or 9% of r²SCAN+rVV10's value.", "zero_point_term_to_add_eV": {"r²SCAN+rVV10": -0.08}}, {"quantity": "adsorption energy", "definition": "The energy of the path's start less that of the reactants apart. It's negative where the gas binds, before it reacts. Only places near the reacting sites were searched.", "eV": {"r²SCAN+rVV10": -0.36, "CCSD(T) on a cluster": -0.27, "HSE06-D3(BJ)": -0.26, "rev-vdW-DF2": -0.27, "RPBE": 0.05, "ωB97M-V on a cluster": -0.3}, "agreement": "The slab's 3 methods with dispersion agree on the sign, and span 0.10 eV, or 28% of r²SCAN+rVV10's value. RPBE, without dispersion, has the opposite sign to r²SCAN+rVV10.", "zero_point_term_to_add_eV": {"r²SCAN+rVV10": 0.09}}, {"quantity": "reaction energy", "definition": "The energy of the products apart less that of the reactants apart. It's negative where the step releases energy. The surface after was relaxed from this path's end, and may not be in its lowest form.", "eV": {"r²SCAN+rVV10": 0.15, "CCSD(T) on a cluster": 0.16, "HSE06-D3(BJ)": 0.12, "rev-vdW-DF2": 0.09, "RPBE": -0.25, "ωB97M-V on a cluster": 0.12}, "agreement": "The slab's 3 methods with dispersion agree on the sign, and span 0.06 eV, or 40% of r²SCAN+rVV10's value. RPBE, without dispersion, has the opposite sign to r²SCAN+rVV10.", "zero_point_term_to_add_eV": {"r²SCAN+rVV10": 0.02}}, {"quantity": "reaction energy to the lowest product found", "definition": "The same equation's energy, to the lowest product of a separate search over sites and conformers, which a learned potential proposed and DFT relaxed. No path to that product was calculated. This case's series take this value. Its route or site: directly. In it O70 is bonded to H99 and Si79; H99 is bonded to O70.", "eV": {"r²SCAN+rVV10": 0.09, "HSE06-D3(BJ)": 0.08, "rev-vdW-DF2": 0.02, "RPBE": -0.27}, "agreement": "The slab's 3 methods with dispersion agree on the sign, and span 0.07 eV. RPBE, without dispersion, has the opposite sign to r²SCAN+rVV10."}, {"quantity": "reaction energy before anything leaves", "definition": "The energy of the path's end less that of the reactants apart.", "eV": {"r²SCAN+rVV10": -0.53, "CCSD(T) on a cluster": -0.48, "HSE06-D3(BJ)": -0.54, "rev-vdW-DF2": -0.52, "RPBE": -0.29, "ωB97M-V on a cluster": -0.52}, "agreement": "The slab's 3 methods with dispersion agree on the sign, and span 0.02 eV, or 4% of r²SCAN+rVV10's value. RPBE, without dispersion, has the same sign as r²SCAN+rVV10.", "zero_point_term_to_add_eV": {"r²SCAN+rVV10": 0.08}}, {"quantity": "desorption energy of what leaves", "definition": "The energy of the products apart less that of the path's end. It includes the surface's relaxation afterwards, and no barrier to it was searched for.", "eV": {"r²SCAN+rVV10": 0.68, "CCSD(T) on a cluster": 0.64, "HSE06-D3(BJ)": 0.66, "rev-vdW-DF2": 0.61, "RPBE": 0.04, "ωB97M-V on a cluster": 0.65}, "agreement": "The slab's 3 methods with dispersion agree on the sign, and span 0.07 eV, or 10% of r²SCAN+rVV10's value. RPBE, without dispersion, has the same sign as r²SCAN+rVV10.", "zero_point_term_to_add_eV": {"r²SCAN+rVV10": -0.06}}], "rate_constants": {"about": "log₁₀ of rates in s⁻¹ over one saddle at one site, by harmonic transition-state theory. Each takes its method's energies, and r²SCAN+rVV10's quantum vibrations of the atoms that the zero-point terms cover, with those under 50 cm⁻¹ raised to that. The spread is that of the methods with dispersion. It isn't the whole error, since tunnelling, other paths, anharmonic motion and the other atoms' entropy are left out. None is given where a barrier is too low for the theory, or from a molecule that the method binds by under 3kT. They haven't been checked against measurements, and aren't rates of growth or etching.", "tables": [{"of": "From the gas over the saddle. It's for a free site and an ideal gas at 1 Torr, and holds while adsorbed molecules mostly desorb again. None is given where they would mostly fill the site.", "rates": [{"celsius": 25, "log10_per_second": {"r²SCAN+rVV10": -7.5, "CCSD(T) on a cluster": -11.8, "HSE06-D3(BJ)": -8.9, "rev-vdW-DF2": -7.5, "RPBE": -15.6, "ωB97M-V on a cluster": -9.5}, "spread_in_decades": 4.3}, {"celsius": 250, "log10_per_second": {"r²SCAN+rVV10": -3.4, "CCSD(T) on a cluster": -5.9, "HSE06-D3(BJ)": -4.2, "rev-vdW-DF2": -3.4, "RPBE": -8.1, "ωB97M-V on a cluster": -4.6}, "spread_in_decades": 2.5}, {"celsius": 600, "log10_per_second": {"r²SCAN+rVV10": -1.1, "CCSD(T) on a cluster": -2.6, "HSE06-D3(BJ)": -1.6, "rev-vdW-DF2": -1.1, "RPBE": -3.9, "ωB97M-V on a cluster": -1.8}, "spread_in_decades": 1.5}]}, {"of": "From the path's start over the saddle. The molecule can desorb instead, so this doesn't rank gases by how readily they react.", "rates": [{"celsius": 25, "log10_per_second": {"r²SCAN+rVV10": -2.4, "CCSD(T) on a cluster": -5.0, "HSE06-D3(BJ)": -2.1, "rev-vdW-DF2": -0.8, "RPBE": null, "ωB97M-V on a cluster": -3.4}, "spread_in_decades": 4.2}, {"celsius": 250, "log10_per_second": {"r²SCAN+rVV10": 3.8, "CCSD(T) on a cluster": 2.3, "HSE06-D3(BJ)": 3.9, "rev-vdW-DF2": 4.7, "RPBE": null, "ωB97M-V on a cluster": 3.2}, "spread_in_decades": 2.4}, {"celsius": 600, "log10_per_second": {"r²SCAN+rVV10": 7.0, "CCSD(T) on a cluster": null, "HSE06-D3(BJ)": null, "rev-vdW-DF2": null, "RPBE": null, "ωB97M-V on a cluster": null}}]}, {"of": "Backwards from the path's end over the saddle. The molecule can desorb instead, so this doesn't rank gases by how readily they react.", "rates": [{"celsius": 25, "log10_per_second": {"r²SCAN+rVV10": -5.6, "CCSD(T) on a cluster": -9.1, "HSE06-D3(BJ)": -7.2, "rev-vdW-DF2": -5.4, "RPBE": null, "ωB97M-V on a cluster": -7.5}, "spread_in_decades": 3.7}, {"celsius": 250, "log10_per_second": {"r²SCAN+rVV10": 2.0, "CCSD(T) on a cluster": 0.0, "HSE06-D3(BJ)": 1.1, "rev-vdW-DF2": 2.1, "RPBE": null, "ωB97M-V on a cluster": 0.9}, "spread_in_decades": 2.1}, {"celsius": 600, "log10_per_second": {"r²SCAN+rVV10": 6.0, "CCSD(T) on a cluster": 4.8, "HSE06-D3(BJ)": 5.4, "rev-vdW-DF2": 6.0, "RPBE": null, "ωB97M-V on a cluster": 5.3}, "spread_in_decades": 1.2}]}]}, "notes": ["Where two minima follow each other on the path, the saddle between them wasn't located. They can differ in conformation or in bonding."], "states": {"about": "All of these are r²SCAN+rVV10's, unless a key names another method. An atom's number is its place in the cell, and a bonded neighbour is any atom within about 1.3 times the sum of the covalent radii, which at a saddle can be a mere contact. Energies count from the surface before the step, with any arriving gas far away. An imaginary wavenumber is from DFT's curvature along a direction that the optimiser's model gave, so its size is roughly a lower limit. Stiff vibrations are the harmonic ones above 1300 cm⁻¹, of the atoms around the reacting bonds alone. A slab's gap and edges are those of the whole thin slab at its k-points, surface states and underside included, so they aren't the material's own. Where a molecule has no bound empty level, its LUMO is a state of its box. The dipole is the whole cell's, and is positive where its positive end is on top. Bader's charges are from VASP's smooth valence density, in basins that critic2 found, and in tests lay up to 0.23 e from those of our DFT code (about 6% of Si's, and 10% of H's). ", "in_order": [{"state": "the surface before the step", "is": "a minimum", "lengths_Å": {"Si72–O70": 1.61}, "bonded_neighbours_Å": {"O70": "Si79 1.60, Si72 1.61", "Si72": "F96 1.56, F93 1.57, F92 1.57, O70 1.61"}, "bader_charges_e": {"O70": -1.61, "Si72": 3.29}, "gap_eV": {"r²SCAN+rVV10": 6.46, "HSE06-D3(BJ)": 7.62}, "band_edges_from_the_vacuum_eV": {"r²SCAN+rVV10": {"highest_filled": -8.87, "lowest_empty": -2.41}, "HSE06-D3(BJ)": {"highest_filled": -9.85, "lowest_empty": -2.23}}, "dipole_e_Å": -0.9, "angles_deg": {"Si72–O70–Si79": 138}}, {"state": "the arriving gas", "is": "a molecule of H₂O", "lengths_Å": {"O98–H99": 0.96}, "stiff_vibrations_per_cm": [1629, 3778, 3882], "bonded_neighbours_Å": {"O98": "H99 0.96, H100 0.96", "H99": "O98 0.96"}, "bader_charges_e": {"O98": -1.25, "H99": 0.62}, "homo_lumo_gap_eV": {"r²SCAN+rVV10": 7.19, "HSE06-D3(BJ)": 7.95}}, {"state": "the path's start", "is": "a minimum", "energy_eV": -0.36, "lengths_Å": {"Si72–O98": 2.77, "O70–H99": 3.04, "O98–H99": 0.97, "Si72–O70": 1.6}, "stiff_vibrations_per_cm": [1633, 3695, 3787], "bonded_neighbours_Å": {"O70": "Si79 1.60, Si72 1.60", "Si72": "F93 1.56, F96 1.57, F92 1.58, O70 1.60", "O98": "H100 0.97, H99 0.97", "H99": "O98 0.97"}, "bader_charges_e": {"O70": -1.61, "Si72": 3.29, "O98": -1.32, "H99": 0.66, "sum over the atoms from the gas": 0.0}, "gap_eV": {"r²SCAN+rVV10": 6.13, "HSE06-D3(BJ)": 7.31}, "dipole_e_Å": -0.94}, {"state": "intermediate 1", "is": "a minimum", "energy_eV": 0.04, "lengths_Å": {"Si72–O98": 1.85, "O70–H99": 2.28, "O98–H99": 0.97, "Si72–O70": 1.73}}, {"state": "the saddle", "is": "a saddle", "energy_eV": 0.59, "lengths_Å": {"Si72–O98": 1.72, "O70–H99": 1.31, "O98–H99": 1.12, "Si72–O70": 2.07}, "angles_deg": {"H99–O98–Si72": 89, "O70–Si72–O98": 70, "O98–H99–O70": 129, "Si72–O70–H99": 70}, "imaginary_wavenumber_per_cm": 832, "stiff_vibrations_per_cm": [2086, 3516], "bonded_neighbours_Å": {"O70": "Si79 1.61, Si72 2.07", "Si72": "F96 1.57, F92 1.57, F93 1.59, O98 1.72, O70 2.07", "O98": "H100 0.98, H99 1.12, Si72 1.72", "H99": "O98 1.12"}, "bader_charges_e": {"O70": -1.53, "Si72": 3.28, "O98": -1.44, "H99": 0.67}, "gap_eV": {"r²SCAN+rVV10": 6.43, "HSE06-D3(BJ)": 7.59}, "dipole_e_Å": -1.0}, {"state": "the path's end", "is": "a minimum", "energy_eV": -0.53, "lengths_Å": {"Si72–O98": 1.61, "O70–H99": 0.98, "O98–H99": 1.76, "Si72–O70": 3.74}, "stiff_vibrations_per_cm": [3488, 3663], "bonded_neighbours_Å": {"O70": "H99 0.98, Si79 1.60", "Si72": "F96 1.56, F93 1.57, F92 1.57, O98 1.61", "O98": "H100 0.97, Si72 1.61", "H99": "O70 0.98"}, "bader_charges_e": {"O70": -1.5, "Si72": 3.28, "O98": -1.51, "H99": 0.7}, "gap_eV": {"r²SCAN+rVV10": 6.4, "HSE06-D3(BJ)": 7.54}, "dipole_e_Å": -0.66}, {"state": "the surface after the step", "is": "a minimum", "lengths_Å": {"O70–H99": 0.96}, "stiff_vibrations_per_cm": [3832], "bonded_neighbours_Å": {"O70": "H99 0.96, Si79 1.62", "H99": "O70 0.96"}, "bader_charges_e": {"O70": -1.44, "H99": 0.66}, "gap_eV": {"r²SCAN+rVV10": 6.42, "HSE06-D3(BJ)": 7.54}, "band_edges_from_the_vacuum_eV": {"r²SCAN+rVV10": {"highest_filled": -8.37, "lowest_empty": -1.95}, "HSE06-D3(BJ)": {"highest_filled": -9.35, "lowest_empty": -1.8}}, "dipole_e_Å": -0.5}, {"state": "the leaving gas", "is": "a molecule of SiHOF₃", "lengths_Å": {"Si72–O98": 1.6}, "stiff_vibrations_per_cm": [3875], "bonded_neighbours_Å": {"Si72": "F96 1.56, F92 1.57, F93 1.57, O98 1.60", "O98": "H100 0.96, Si72 1.60"}, "bader_charges_e": {"Si72": 3.28, "O98": -1.46}, "homo_lumo_gap_eV": {"r²SCAN+rVV10": 8.55, "HSE06-D3(BJ)": 9.34}}]}, "structures": {"about": "Positions in Å of the reacting groups and the atoms that hold them, with the vacuum along +z. The minima and saddles are r²SCAN+rVV10's. The slab is periodic in its plane, so two bonded atoms may be printed a cell apart.", "the path's start": "O70 10.17 6.04 15.64; Si72 8.93 6.52 16.53; Si79 11.66 6.27 15.11; F92 7.60 6.44 15.68; F93 9.07 7.92 17.21; F96 8.75 5.48 17.69; O98 9.32 8.44 14.57; H99 9.34 8.18 13.64; H100 8.78 9.23 14.61", "the saddle": "O70 9.69 6.79 14.84; Si72 8.54 7.53 16.39; Si79 11.26 6.44 14.86; F92 7.51 6.41 15.98; F93 7.63 8.42 17.35; F96 9.71 7.12 17.36; O98 8.86 8.79 15.27; H99 9.37 8.04 14.60; H100 8.22 9.49 15.03", "the path's end": "O70 9.69 6.56 14.90; Si72 6.28 7.36 16.21; Si79 11.29 6.44 14.87; F92 5.09 7.64 15.22; F93 5.84 7.86 17.62; F96 6.57 5.83 16.27; O98 7.64 8.07 15.72; H99 9.13 7.21 15.36; H100 7.58 8.99 15.40"}, "notes_on_the_results": {"doubts": ["This is one patch of 1.5 nm² of one glass, whose sites differ from each other and from other patches'. It has strained small rings, and hollows about 5 Å deep. Its highest filled level lies at its back."]}, "run_times": ["search for the lowest product with the learned potential PET-MAD and D3(BJ), 2 runs (97 to 100 atoms): 313 to 598 s each on 16 vCPUs (AMD EPYC, Intel Xeon).", "relaxations with the learned potential PET-MAD and D3(BJ) (97 atoms): 411 s on 8 vCPUs (AMD EPYC).", "search for the step's paths with the learned potential PET-MAD and D3(BJ) (100 atoms): 1,959 s on 16 vCPUs (AMD EPYC).", "starts for a second search with the learned potential PET-MAD and D3(BJ) (100 atoms): 649 s on 8 vCPUs (AMD EPYC).", "searches for saddles and their ends with a learned potential, and not DFT (100 atoms): 53 s on one shared H100.", "single points on a second search's paths with the learned potential PET-MAD and D3(BJ) (100 atoms): 182 s on 4 vCPUs (AMD EPYC).", "first guesses at the step's saddles with the learned potential PET-MAD and D3(BJ) (100 atoms): 290 s on 16 vCPUs (Intel Xeon).", "relaxations with a learned potential, and not DFT (94 atoms): 32 s on one shared H100.", "checks of the proposed structures with the learned potential PET-MAD and D3(BJ) (100 atoms): 40 s on 8 vCPUs (Intel Xeon).", "single points of a molecule or a capped cluster in HSE06-D3(BJ), ωB97M-V, r²SCAN+rVV10, in a triple-zeta basis, in PySCF, 7 runs (3 to 12 atoms): 12 to 83 s each on 8 vCPUs (AMD EPYC).", "CCSD(T) of a molecule or a capped cluster in a triple-zeta basis, with MP2 in a quadruple-zeta one, in PySCF, 4 runs (3 to 9 atoms): 6 to 93 s each on 8 vCPUs (AMD EPYC).", "CCSD(T) of a molecule or a capped cluster in a triple-zeta basis, with MP2 in a quadruple-zeta one, in PySCF, 3 runs (12 atoms): 154 to 187 s each on 16 vCPUs (AMD EPYC, Intel Xeon)."]}